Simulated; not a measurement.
{"material": "TiAl(101) on MgF₂(100) (rutile structure)", "family": "metal films on oxides and halides", "design": {"metal": "TiAl(101)", "substrate": "MgF2(100)"}, "interface": "TiAl(101) on MgF₂(100) (rutile structure)", "metal_structure": "L1₀", "model": "A clean film on a clean face, at 0 K. It is strained to a common cell with at least six of its atoms to a layer, and never to a smaller one or a multiple of that, even where the two lattices match, so it usually meets the face at many different sites. The work of adhesion is the work to part them, or twice the metal's surface energy if that is less. The contact angle follows from it by the Young–Dupré equation.", "method": "r²SCAN+rVV10 with PAW at 450 eV, in the DFT code. The learned potential PET-MAD searched for the face's reconstruction and the film's placing, and DFT relaxed the lowest that it found, with the ceramic's lower half held and the film's outer layers rigid. There is no dipole correction. Each material's crystal and surface energy, and an insulator's band edges, were calculated once beforehand, and aren't among this design's timed runs.", "check_against_measurements": {"summary": "The work of adhesion was compared with published wetting, mostly read at second hand (Harding 1970, Ogino 1973, Li 1992, Gladkikh 2015, and others). Nearly all is of liquid drops, whose works were divided by 0.78, the median ratio of the liquids' measured tensions to the calculated surface energies. On 46 pairs, changes were 0.73 J/m² off, against 0.84 for predicting none, but changes of substrate alone were no better than predicting none, and Fe, Co and Ni on silica came out about 1 J/m² too low. So the least change is supported only for a change of metal. A single contact angle, fitted to all pairs, does better, at 0.60. Pairs that reacted in the laboratory were left out, though some are allowed here, such as Ti on MgO. The angle was not scored, and the height and the barrier are unchecked. Three pairs that were found later, on Y₂O₃ and BaTiO₃, were missed by 0.4 to 0.6 J/m², and leave those figures nearly as they are. Only 16 of the listed crystals were compared, so the rest are unchecked, as are films of Sb, Bi and compounds.", "properties": {"work of adhesion": {"bar": "missed, with an error in a change of 0.73 J/m² where at most 0.45 was allowed, and 73% of signs right where 80% were needed", "least_change_taken_as_resolved": "0.8 J/m²"}}, "failed": {"a work of adhesion's change between two substrates": "an error in a change of 0.68 J/m², against a bar of 0.45 and 0.60 for predicting no change"}}, "warnings": ["The film is perfectly ordered, and none of its elements is let gather at a face. Its contact angle is only formal."], "work_of_adhesion_J_per_m2": 0.48, "work_to_part_J_per_m2": 0.48, "work_to_part_before_sides_relax_J_per_m2": 1.03, "work_to_part_by_PET_MAD_J_per_m2": 0.32, "given_back_as_sides_relax_J_per_m2": {"film": 0.19, "ceramic": 0.36}, "contact_angle_degrees": 140, "metal_surface_energy_J_per_m2": 2.05, "ceramic_surface_energy_mean_of_both_faces_J_per_m2": 1.01, "first_layer_above_highest_ceramic_atom_angstrom": 1.97, "first_layer_to_nearest_ceramic_atom": {"Al–F": {"least_angstrom": 2.16, "mean_angstrom": 2.83, "film_atoms": 5, "film_atoms_near_the_least": 1, "near_means_within_angstrom": 0.35}, "Al–Mg": {"least_angstrom": 2.98, "mean_angstrom": 3.31, "film_atoms": 5, "film_atoms_near_the_least": 3, "near_means_within_angstrom": 0.35}, "Ti–F": {"least_angstrom": 2.12, "mean_angstrom": 2.61, "film_atoms": 5, "film_atoms_near_the_least": 3, "near_means_within_angstrom": 0.35}, "Ti–Mg": {"least_angstrom": 3.04, "mean_angstrom": 3.41, "film_atoms": 5, "film_atoms_near_the_least": 3, "near_means_within_angstrom": 0.35}}, "in_the_top_angstrom_of_a_cell_of_the_bare_face": "1 F and 1 Mg", "area_angstrom2": 69.9, "film_principal_strains": [0.0203, -0.0095], "angle_as_laid_between_film_shortest_in_plane_bond_and_face_shortest_repeat_degrees": 77.6, "k_mesh": [4, 3, 1], "electron_barrier_with_HSE06_edges_eV": 2.22, "ceramic_HSE06_gap_on_its_mesh_eV": 9.54, "barrier_range_over_the_middle_atoms_eV": 0.33, "barrier_definition": "The bulk's HSE06 conduction edge, lined up on the electrostatic potential at the slab's middle atoms, less the slab's r²SCAN+rVV10 Fermi level. The range is the span of those atoms' line-ups. That span is between single sites of a thin, relaxed slab, and isn't the mean's error. In 173 test designs the innermost atoms alone moved the mean by at most about 0.25 eV.", "bulk_HSE06_and_r2SCAN_edges_seconds_on_16_CPUs": 7, "crystals": ["TiAl is indexed in P4/mmm, with a = 2.806 Å, c = 4.057 Å, as DFT relaxed it. It started from the Materials Project's entry mp-1953, which PET-MAD relaxed first."], "structure_relaxed_by_PET_MAD": {"cell_angstrom": [[-4.604, -6.076, 0.0], [9.209, -3.038, 0.0], [0.0, 0.0, 28.85]], "elements": ["F", "F", "F", "F", "F", "Mg", "Mg", "Mg", "Mg", "Mg", "F", "F", "F", "F", "F", "F", "F", "F", "F", "F", "Mg", "Mg", "Mg", "Mg", "Mg", "F", "F", "F", "F", "F", "F", "F", "F", "F", "F", "Mg", "Mg", "Mg", "Mg", "Mg", "F", "F", "F", "F", "F", "F", "F", "F", "F", "F", "Mg", "Mg", "Mg", "Mg", "Mg", "F", "F", "F", "F", "F", "Ti", "Ti", "Ti", "Ti", "Ti", "Al", "Al", "Al", "Al", "Al", "Ti", "Ti", "Ti", "Ti", "Ti", "Al", "Al", "Al", "Al", "Al", "Ti", "Ti", "Ti", "Ti", "Ti", "Al", "Al", "Al", "Al", "Al", "Ti", "Ti", "Ti", "Ti", "Ti", "Al", "Al", "Al", "Al", "Al"], "positions_angstrom": [[1.627, -6.079, 5.5], [-2.977, -6.079, 5.5], [1.627, -3.041, 5.5], [6.231, -6.079, 5.5], [6.231, -3.041, 5.5], [2.238, -4.56, 6.459], [-2.367, -4.56, 6.459], [2.238, -1.522, 6.459], [6.842, -4.56, 6.459], [2.238, -7.598, 6.459], [3.306, -6.078, 7.314], [-1.298, -6.078, 7.314], [3.306, -3.04, 7.314], [-1.298, -3.04, 7.314], [7.91, -3.04, 7.314], [0.943, -4.559, 7.907], [5.547, -7.597, 7.907], [0.943, -1.52, 7.907], [5.547, -4.559, 7.907], [0.943, -7.597, 7.907], [4.606, -6.077, 8.783], [0.001, -6.077, 8.783], [4.606, -3.039, 8.783], [0.001, -3.039, 8.783], [0.001, -0.001, 8.783], [3.696, -4.557, 9.692], [-0.908, -4.557, 9.692], [3.696, -1.519, 9.692], [-0.908, -1.519, 9.692], [3.696, -7.596, 9.692], [1.342, -6.062, 10.295], [-3.266, -6.096, 10.256], [1.37, -3.036, 10.26], [5.957, -6.073, 10.265], [5.979, -3.043, 10.23], [2.348, -4.526, 11.099], [-2.306, -4.566, 11.063], [2.288, -1.534, 11.128], [6.934, -4.551, 11.101], [2.338, -7.607, 11.068], [3.276, -6.053, 11.96], [-1.33, -6.081, 11.877], [3.276, -3.025, 12.078], [-1.357, -3.074, 12.014], [7.911, -3.033, 11.938], [1.056, -4.479, 12.634], [5.646, -7.644, 12.627], [0.956, -1.545, 12.732], [5.602, -4.522, 12.606], [1.071, -7.653, 12.588], [4.658, -6.102, 13.333], [0.09, -6.077, 13.141], [4.633, -3.005, 13.558], [-0.112, -3.052, 13.545], [9.139, -3.035, 13.479], [3.899, -4.691, 14.446], [-0.853, -4.806, 14.253], [3.786, -1.294, 14.239], [-1.247, -1.456, 14.167], [3.617, -7.522, 14.172], [5.755, -9.688, 16.617], [3.031, -10.38, 16.228], [8.492, -9.099, 16.17], [0.24, -10.865, 16.441], [2.037, -5.456, 16.534], [-1.628, -8.755, 16.586], [4.919, -12.428, 16.52], [1.18, -8.209, 16.404], [6.584, -6.963, 16.392], [3.934, -7.597, 16.327], [-2.766, -9.992, 18.786], [8.271, -7.586, 18.669], [0.004, -9.397, 18.773], [5.505, -8.153, 18.778], [2.759, -8.772, 18.666], [7.378, -10.268, 18.749], [4.564, -10.904, 18.739], [0.879, -6.661, 18.69], [1.849, -11.508, 18.682], [3.677, -6.034, 18.706], [6.166, -11.448, 21.042], [3.404, -12.056, 21.042], [-0.28, -7.802, 21.042], [5.246, -6.587, 21.042], [2.483, -7.195, 21.042], [7.087, -8.714, 21.042], [4.325, -9.321, 21.042], [0.641, -5.068, 21.042], [1.562, -9.929, 21.042], [-1.2, -10.537, 21.042], [5.868, -9.875, 23.35], [3.106, -10.483, 23.35], [8.631, -9.267, 23.35], [0.343, -11.09, 23.35], [2.185, -5.622, 23.35], [-1.498, -8.964, 23.35], [4.948, -12.609, 23.35], [1.264, -8.356, 23.35], [6.789, -7.141, 23.35], [4.027, -7.748, 23.35]]}, "structure_relaxed_by_DFT": {"cell_angstrom": [[-4.604, -6.076, 0.0], [9.209, -3.038, 0.0], [0.0, 0.0, 28.85]], "elements": ["F", "F", "F", "F", "F", "Mg", "Mg", "Mg", "Mg", "Mg", "F", "F", "F", "F", "F", "F", "F", "F", "F", "F", "Mg", "Mg", "Mg", "Mg", "Mg", "F", "F", "F", "F", "F", "F", "F", "F", "F", "F", "Mg", "Mg", "Mg", "Mg", "Mg", "F", "F", "F", "F", "F", "F", "F", "F", "F", "F", "Mg", "Mg", "Mg", "Mg", "Mg", "F", "F", "F", "F", "F", "Ti", "Ti", "Ti", "Ti", "Ti", "Al", "Al", "Al", "Al", "Al", "Ti", "Ti", "Ti", "Ti", "Ti", "Al", "Al", "Al", "Al", "Al", "Ti", "Ti", "Ti", "Ti", "Ti", "Al", "Al", "Al", "Al", "Al", "Ti", "Ti", "Ti", "Ti", "Ti", "Al", "Al", "Al", "Al", "Al"], "positions_angstrom": [[1.627, -6.079, 5.5], [-2.977, -6.079, 5.5], [1.627, -3.041, 5.5], [6.231, -6.079, 5.5], [6.231, -3.041, 5.5], [2.238, -4.56, 6.459], [-2.367, -4.56, 6.459], [2.238, -1.522, 6.459], [6.842, -4.56, 6.459], [2.238, -7.598, 6.459], [3.306, -6.078, 7.314], [-1.298, -6.078, 7.314], [3.306, -3.04, 7.314], [-1.298, -3.04, 7.314], [7.91, -3.04, 7.314], [0.943, -4.559, 7.907], [5.547, -7.597, 7.907], [0.943, -1.52, 7.907], [5.547, -4.559, 7.907], [0.943, -7.597, 7.907], [4.606, -6.077, 8.783], [0.001, -6.077, 8.783], [4.606, -3.039, 8.783], [0.001, -3.039, 8.783], [0.001, -0.001, 8.783], [3.696, -4.557, 9.692], [-0.908, -4.557, 9.692], [3.696, -1.519, 9.692], [-0.908, -1.519, 9.692], [3.696, -7.596, 9.692], [1.366, -6.058, 10.259], [-3.252, -6.094, 10.222], [1.393, -3.03, 10.222], [5.973, -6.069, 10.23], [6.005, -3.043, 10.193], [2.352, -4.519, 11.114], [-2.309, -4.565, 11.079], [2.273, -1.531, 11.158], [6.935, -4.548, 11.128], [2.347, -7.605, 11.085], [3.279, -6.047, 11.949], [-1.312, -6.081, 11.835], [3.273, -3.017, 12.064], [-1.362, -3.073, 11.992], [7.916, -3.026, 11.926], [1.027, -4.46, 12.575], [5.616, -7.647, 12.582], [0.93, -1.532, 12.689], [5.569, -4.516, 12.563], [1.043, -7.658, 12.536], [4.674, -6.098, 13.334], [0.11, -6.068, 13.109], [4.617, -2.992, 13.566], [-0.139, -3.044, 13.556], [9.119, -3.036, 13.502], [3.885, -4.685, 14.425], [-0.894, -4.822, 14.189], [3.753, -1.263, 14.181], [-1.287, -1.467, 14.118], [3.618, -7.494, 14.159], [5.755, -9.698, 16.609], [2.995, -10.402, 16.209], [8.439, -9.094, 16.022], [0.186, -10.867, 16.404], [1.972, -5.477, 16.525], [-1.635, -8.752, 16.611], [4.905, -12.412, 16.494], [1.146, -8.224, 16.399], [6.546, -6.965, 16.397], [3.904, -7.646, 16.298], [-2.801, -9.98, 18.764], [8.248, -7.588, 18.626], [-0.02, -9.42, 18.784], [5.484, -8.161, 18.765], [2.722, -8.769, 18.657], [7.366, -10.27, 18.733], [4.529, -10.91, 18.715], [0.847, -6.673, 18.676], [1.823, -11.513, 18.658], [3.644, -6.048, 18.67], [6.149, -11.45, 21.008], [3.386, -12.057, 21.008], [-0.297, -7.804, 21.008], [5.228, -6.589, 21.008], [2.465, -7.196, 21.008], [7.07, -8.715, 21.008], [4.307, -9.323, 21.008], [0.624, -5.07, 21.008], [1.544, -9.931, 21.008], [-1.218, -10.538, 21.008], [5.851, -9.877, 23.316], [3.088, -10.484, 23.316], [8.613, -9.269, 23.316], [0.326, -11.092, 23.316], [2.167, -5.623, 23.316], [-1.516, -8.965, 23.316], [4.93, -12.611, 23.316], [1.246, -8.358, 23.316], [6.772, -7.142, 23.316], [4.009, -7.75, 23.316]]}, "run_times": ["search of a film's placings with PET-MAD (100 atoms): 70 s on 16 vCPUs (AMD EPYC).", "r²SCAN+rVV10 relaxation of a slab, 5 runs (40 to 100 atoms): 28 to 148 s each on 16 vCPUs (AMD EPYC).", "r²SCAN+rVV10 levels of a slab (100 atoms): 50 s on 16 vCPUs (AMD EPYC)."]}